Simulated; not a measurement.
{"formula": "Ti2Co2Ir2ZnIn", "space_group": "P-4m2", "property": "altermagnetism and spin splitting", "method": {"name": "r²SCAN", "program": "The DFT code and BoltzTraP2 26.3.1", "known_error": "Its classing of a given order agreed with a second analysis for all 137 antiferromagnets in our tests, and r²SCAN overstated the largest splitting by 40% in the one metal that we set against photoemission (Yang et al., arXiv:2405.12575)."}, "notes": ["In the calculated order, spins are opposed in all of the Co–Co pairs at 4.22 Å and in none at 4.31 Å. The real crystal's pattern can be another.", "The remaining notes are on the crystal's structure and ground state.", "r²SCAN puts the magnetic metals Cr, Fe and Co too low in energy beside many of their compounds, so one that has been made can seem unstable, most of all where that element is among its competing phases.", "r²SCAN can give a metal moments that are too large, or that the real one lacks, and can choose the wrong order."], "values": {"is_altermagnet": true, "largest_spin_moment_within_a_sphere_μB": 1.42, "wave_type": "d", "mean_splitting_in_the_top_1_eV_of_filled_states_eV": 0.067, "mean_splitting_in_the_bottom_1_eV_of_empty_states_eV": 0.11, "largest_splitting_in_those_filled_states_eV": 0.349, "largest_spin_polarisation_of_a_current_percent": 6, "is_clearly_below_other_sorts_of_order": false, "best_other_order_less_best_altermagnet_meV_per_magnetic_atom": 0.8}, "structure": {"cell": {"a": 4.313, "c": 6.111}, "sites": [["Ti", "1a", 0, 0, 0], ["Ti", "1c", 0.5, 0.5, 0.5], ["Co", "2g", 0, 0.5, 0.2385], ["Ir", "2g", 0, 0.5, 0.7602], ["Zn", "1b", 0.5, 0.5, 0], ["In", "1d", 0, 0, 0.5]], "relaxed_in": "r²SCAN", "starting_structure": "a calculated one from the Open Quantum Materials Database"}, "ground_state": {"method": "r²SCAN", "program": "dft", "energy_above_hull_meV_per_atom": 18, "magnetic_order": "antiferromagnetic"}, "notes_on_the_results": {"notes": ["It is an altermagnet, of d-wave type. No translation or inversion takes one spin's atoms to the other's, but a fourfold rotoinversion does. So the two spins' bands are split, with a sign that changes across two surfaces through Γ. Of the orders that were searched, the best that isn't an altermagnet lies within 4 meV per Co of it, which is too close to rank. That compares the best order of each sort on the structure and k-points of the search's rougher runs, and so leaves out what each gains by relaxing. An order that alternates from cell to cell is no altermagnet. For each of the 5 distinct ways to double the cell, the one that is most like this order was also run, with no atom moved from this order's own relaxed structure. The lowest of those, which alternates across the (110) planes, lies within 4 meV per Co of it, which is too close to rank. The energy that is given for the best other order counts the lowest of the doubled cells too.", "The splittings leave out spin–orbit coupling, and are between each band and the same band of the other spin at its k-point. A mean splitting is over a mesh of 1,009 k-points that is skewed to keep off the planes where symmetry allows no splitting. The largest splitting found in the top 1 eV of the filled states is 0.35 eV, between −0.02 and +0.33 eV from the Fermi level, at a point near k = (0.49, 0.3, 0.06). Bands are paired in order of energy, which understates a splitting where they cross. By BoltzTraP2, at 300 K and with one relaxation time for both spins, a current is polarised by up to 6%, one way along [0 1 0] and the other way along [1 0 0]. Here k is in the reciprocal axes of the conventional cell."]}, "run_times": {"this_property": ["r²SCAN single point with band energies (8 atoms, 768 k-points, bands at 504 k-points, spin-polarised): 28 s on 16 vCPUs (AMD EPYC).", "BoltzTraP2, band interpolation and Boltzmann transport for one spin (8 atoms, 4 bands, 324 irreducible k-points): 3 s on 16 vCPUs (AMD EPYC).", "r²SCAN single point (8 atoms, 432 k-points, spin-polarised): 34 s on 4 vCPUs (AMD EPYC).", "r²SCAN single point, 5 runs (16 atoms, spin-polarised): from 16 s to 75 s (both of those: 216 k-points) on 16 vCPUs (AMD EPYC), summing to 2.8 min.", "Together these used 55 vCPU-minutes."]}}